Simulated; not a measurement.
{"formula": "HfMnB4", "space_group": "Cmmm", "property": "relaxed structure and formation energy", "method": {"name": "r²SCAN", "program": "dft", "known_error": "On magnetic metals in our tests, it missed measured formation enthalpies by 0.08 eV per atom and volumes by 2% on average. Its competing phases and elements may have used any of our builds. Put on one zero, their energies agreed within 0.13 meV per atom in nine of ten, but about one magnetic run in fifty ended in another state."}, "notes": ["A learned potential took the relaxation's first steps, and DFT finished it. No distortion of lower symmetry was looked for, except any that an order of spins or orbitals brings, so the crystal may be unstable against one.", "The values with spin–orbit coupling rest on a further run, with no atom moved and the spins started along c. All the others leave it out.", "The hull is built from a list of measured and predicted phases of these elements, in the same method. Most of those were relaxed by a learned potential and then loosely by DFT, which in a few left the potential's cell as it was.", "In our tests the cohesive energies of 22 transition metals missed by 0.4 eV per atom on average, and a compound carries its elements' errors in proportion.", "The states at the Fermi level are averaged over about 0.1 eV.", "A label such as B1 counts that element's sites, in the structure's order.", "r²SCAN can give a metal moments that are too large, or that the real one lacks, and can choose the wrong order."], "values": {"formation_energy_eV_per_atom": -0.67, "energy_above_hull_meV_per_atom": 34, "cohesive_energy_eV_per_atom": 6.4, "band_gap_eV": 0.0, "states_at_fermi_level_per_eV_per_atom": 0.24, "unenhanced_sommerfeld_coefficient_mJ_per_K2_per_mol_of_atoms": 0.57, "density_g_per_cm3": 8.74, "volume_Å3_per_atom": 8.76, "magnetic_order": "antiferromagnetic", "kind_of_order_is_decided_in_this_method": true, "net_moment_μB_per_formula_unit": 0.0, "formation_energy_with_spin_orbit_eV_per_atom": -0.668, "band_gap_with_spin_orbit_eV": 0.0, "states_at_fermi_level_with_spin_orbit_per_eV_per_atom": 0.24, "dimensions_of_bonding": 3, "is_polar": false, "nearest_neighbours_Å": {"B–B": 1.7, "Mn–B": 2.18, "Hf–B": 2.48}, "neighbours": {"Hf": "14 B at 2.48 to 2.62 Å, 4 Mn (2 at 2.94 and 2 at 2.99 Å) and 5 Hf (2 at 3.26, 1 at 3.64 and 2 at 3.67 Å)", "Mn": "10 B (2 at 2.18, 4 at 2.20 and 4 at 2.22 Å), 1 Mn at 2.49 Å and 4 Hf (2 at 2.94 and 2 at 2.99 Å)", "B1": "3 B (1 at 1.72 and 2 at 1.81 Å), 2 Mn at 2.18 Å and 4 Hf at 2.59 Å", "B2": "3 B at 1.70 Å, 4 Mn at 2.22 Å and 2 Hf at 2.48 Å", "B3": "3 B (2 at 1.70 and 1 at 1.81 Å), 2 Mn at 2.20 Å and 4 Hf (2 at 2.58 and 2 at 2.62 Å)"}, "lowest_mixture_of_other_formulas": [{"formula": "HfB2", "space_group": "P6/mmm", "share_of_atoms": 0.5, "formation_energy_eV_per_atom": -1.07, "structure_is_from": "the Materials Project"}, {"formula": "MnB4", "space_group": "Pnnm", "share_of_atoms": 0.278, "formation_energy_eV_per_atom": -0.236, "structure_is_from": "the Materials Project"}, {"formula": "MnB", "space_group": "Pnma", "share_of_atoms": 0.222, "formation_energy_eV_per_atom": -0.468, "structure_is_from": "the Materials Project"}], "energy_above_that_mixture_meV_per_atom": 34}, "structure": {"cell": {"a": 7.12, "b": 9.071, "c": 3.257}, "sites": [["Hf", "4i", 0, 0.2004, 0], ["Mn", "4g", 0.3249, 0, 0], ["B", "4h", 0.1207, 0, 0.5], ["B", "4j", 0, 0.406, 0.5], ["B", "8q", 0.2244, 0.3417, 0.5]], "relaxed_in": "r²SCAN", "before_relaxation": {"source": "a calculated one, made by putting other elements into a structure from the Materials Project or the Crystallography Open Database and relaxing it with the learned potential PET-OMat", "space_group": "Cmmm", "cell": {"a": 7.093, "b": 9.048, "c": 3.264}, "sites": [["Hf", "4i", 0, 0.2007, 0], ["Mn", "4g", 0.3229, 0, 0], ["B", "4h", 0.1222, 0, 0.5], ["B", "4j", 0, 0.4073, 0.5], ["B", "8q", 0.2245, 0.3418, 0.5]]}}, "notes_on_the_results": {"notes": ["The formation energy is relative to hcp Hf, antiferromagnetic δ-Mn (lower in r²SCAN than its usual form) and α-rhombohedral B.", "Another structure of this formula, one from OQMD in space group Pbam, is level with the crystal, and has nearly the same volume.", "Its electrons could fill whole bands, but these overlap the next by at least 0.70 eV."]}, "run_times": {"relaxation_and_ground_state": ["The learned potential PET-OMat, first guess at the structure, which DFT may not use (12 atoms): 7 s on 4 vCPUs (AMD EPYC).", "r²SCAN single point, 13 runs: from 9 s (12 atoms, 105 k-points, spin-polarised) to 57 s (24 atoms, 216 k-points, spin-polarised, light settings) on 4 vCPUs, summing to 6.2 min.", "r²SCAN single point, 2 runs (24 atoms, 216 k-points, spin-polarised, light settings): 3 s each on one H100 GPU.", "r²SCAN single point, 8 runs (24 atoms, spin-polarised): from 14 s (216 k-points, light settings) to 32 s (512 k-points) on 16 vCPUs, summing to 2.7 min.", "r²SCAN relaxation, 6 runs (spin-polarised): from 13 s (12 atoms, 384 k-points, 6 steps) to 62 s (24 atoms, 216 k-points, 6 steps) on 16 vCPUs, summing to 3.0 min.", "r²SCAN relaxation (12 atoms, 336 k-points, 6 steps): 21 s on 4 vCPUs (Intel Xeon Platinum 8488C).", "r²SCAN relaxation (24 atoms, 8×8×8 k-mesh, spin-polarised, 4 steps): 4 s on one H100 GPU.", "r²SCAN single point, 2 runs (24 atoms, spin-polarised, light settings): 81 s (216 k-points) and 8.8 min (6×6×6 k-mesh) on 4 vCPUs (Intel Xeon 6975P-C).", "r²SCAN relaxation, 2 runs (24 atoms, 192 k-points, spin-polarised, 7 steps): 2.2 to 3.3 min each on 16 vCPUs.", "r²SCAN single point with band energies, 3 runs (24 atoms, 512 k-points, spin-polarised): from 38 s to 58 s (both of those: bands at 49 k-points) on 16 vCPUs (Intel Xeon), summing to 2.4 min.", "r²SCAN single point with density of states (24 atoms, 100 k-points, 800-point k-mesh for the density of states, spin-polarised): 4 s on one H100 GPU.", "r²SCAN+SOC single point with density of states (24 atoms, 100 k-points, 800-point k-mesh for the density of states): 36 s on one H100 GPU.", "Together these used 4.8 vCPU-hours and 50 s of an H100."]}}